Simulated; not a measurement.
{"formula": "CrPt12Sn3", "space_group": "P4/mmm", "property": "Mössbauer parameters", "of": {"nucleus": "119Sn"}, "method": {"name": "r²SCAN", "program": "dft", "known_error": "In our tests its isomer shifts missed 27 measured ones by 0.12 mm/s on average, and its splittings were typically a quarter off, and too large for tin(II)."}, "notes": ["The parameters are for atoms at rest. Velocities are for the γ ray of 23.87 keV. The splitting has the sign of eQVzz, for the excited level's tabulated quadrupole moment Q of −132 mb (Stone, IAEA, INDC(NDS)-0833, 2021). A site's number counts its element's sites in the structure's order.", "The hyperfine field rests on the calculated magnetic order, leaves out its orbital and dipolar parts, and isn't given as a value. At Sb in Pd₂MnSb it was 15% too large (Phys. Rev. C 13, OSTI 7362589).", "The isomer shift is against CaSnO₃ or SnO₂, from the density at the nucleus by a straight line that is fitted to the measured shifts of 27 sites. How well it ranks similar crystals hasn't been tested.", "Spin–orbit coupling is left out, which can move the gradients at and beside Pt and Sn. In our tests it moved some heavy elements' by next to nothing, and Bi's in Bi₂Se₃ by over half.", "The gradients are those of the magnetic state, whose order, uneven filling of the orbitals or slight distortion can give a site a gradient or an asymmetry that the structure's symmetry forbids.", "The remaining notes are on the crystal's structure and ground state.", "r²SCAN puts the magnetic metals Cr, Fe and Co too low in energy beside many of their compounds, so one that has been made can seem unstable, most of all where that element is among its competing phases.", "r²SCAN can give a metal moments that are too large, or that the real one lacks, and can choose the wrong order."], "caution": "The crystal's structure or ground state is in some doubt; see the notes after the results.", "values": {"sites": {"Sn1": {"isomer_shift_mm_per_s": 1.41, "quadrupole_splitting_mm_per_s": -0.06, "Vzz_1e21_V_per_m2": 0.76, "asymmetry": 0, "Vzz_axis": "along c", "contact_hyperfine_field_T": null}, "Sn2": {"isomer_shift_mm_per_s": 1.37, "quadrupole_splitting_mm_per_s": -0.04, "Vzz_1e21_V_per_m2": 0.46, "asymmetry": 0, "Vzz_axis": "along c", "contact_hyperfine_field_T": null}}, "mean_isomer_shift_mm_per_s": 1.38}, "structure": {"cell": {"a": 3.993, "c": 16.002}, "sites": [["Cr", "1a", 0, 0, 0], ["Pt", "1c", 0.5, 0.5, 0], ["Pt", "1d", 0.5, 0.5, 0.5], ["Pt", "2h", 0.5, 0.5, 0.2472], ["Pt", "4i", 0, 0.5, 0.1189], ["Pt", "4i", 0, 0.5, 0.373], ["Sn", "1b", 0, 0, 0.5], ["Sn", "2g", 0, 0, 0.2438]], "relaxed_in": "r²SCAN", "starting_structure": "a calculated one from the Alexandria database"}, "ground_state": {"method": "r²SCAN", "program": "dft", "energy_above_hull_meV_per_atom": 16, "magnetic_order": "ferromagnetic", "kind_of_order_is_decided_in_this_method": false}, "notes_on_the_results": {"notes": ["At Sn1 the calculation gives a contact hyperfine field of −6.5 T, counted as positive along the crystal's net spin moment.", "At Sn2 the calculation gives a contact hyperfine field of −24.9 T, counted as positive along the crystal's net spin moment.", "By Löwdin's projections, Sn1's valence shell holds 1.44 s and 2.57 p electrons, of which the p orbital along the axis of Vzz holds 0.85 electrons, and the two across it 0.86 each on average; Sn2's valence shell holds 1.43 s and 2.61 p electrons, of which the p orbital along the axis of Vzz holds 0.88 electrons, and the two across it 0.87 each on average. These counts move charge from anions to cations, so they compare only between sites with like neighbours, and to about 0.03 electron. In our tests an imbalance of under 0.2 electron followed the gradient poorly. In a few test crystals an s electron was worth about +3.6 mm/s of shift, and a p electron −0.4.", "The remaining notes are on the crystal's structure and ground state.", "The magnetic order is undecided, since the lowest states are too close to rank with confidence."]}, "run_times": {"this_property": ["r²SCAN single point with electric field gradients, 2 runs (16 atoms, spin-polarised): 60 s (324 k-points) and 1.8 min (726 k-points) on 16 vCPUs (Intel Xeon).", "r²SCAN single point (16 atoms, 1,152 k-points, spin-polarised): 75 s on 16 vCPUs (AMD EPYC).", "Together these used 65 vCPU-minutes."]}}